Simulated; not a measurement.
{"formula": "Sr2NiTeO6", "space_group": "I4/m", "property": "dielectric response", "method": {"name": "r²SCAN+U (U = 2.4 eV on Ni) finite displacements for the vibrations and the Born charges, by forces and Berry phases, and HSE06 perturbation theory for the electronic permittivity, at 0 K, in its magnetic order", "program": "dft", "known_error": "In our tests of this method on magnetic insulators in which HSE06 gave a value, most of them with a U, the electronic permittivity was typically 5% from the measured one (12 crystals, whose mean errors reached 10%), and the static one typically 7% (15, many measured at room temperature, whose mean errors reached 21%)."}, "notes": ["Perturbation theory here doesn't take r²SCAN with spin, so the electronic permittivity is HSE06's, on the same structure.", "The indices and the reflectance, at normal incidence, hold well below the gap and above the vibrations, and the polarisability is by Clausius and Mossotti's relation. A single permittivity is a mean over directions, and the single index and the reflectance follow from the mean electronic permittivity. The principal indices are listed lowest first, and the birefringence is their spread.", "Tensors have x along a and y in the plane of a and b, and a Born tensor is that of the atom at its site's listed position, with a row for each direction of the field. An element's sites are numbered in the structure's order.", "The listed frequencies are harmonic, at Γ and transverse, with each degenerate set given once. Stability away from Γ wasn't calculated.", "The values leave out spin–orbit coupling.", "The remaining notes are on the crystal's structure and ground state.", "In our tests on oxides of divalent Mn or Ni, the gap in r²SCAN with a U was mostly too narrow, by up to 1.8 eV.", "r²SCAN+U can choose the wrong magnetic order, or give one to a crystal that really has none."], "values": {"static_permittivity": 14.0, "electronic_permittivity": 3.8, "ionic_permittivity": 10.2, "refractive_index": 1.95, "principal_refractive_indices": [1.945, 1.945, 1.961], "birefringence": 0.016, "reflectance_below_the_gap": 0.104, "electronic_polarisability_Å3_per_formula_unit": 14.3, "static_permittivity_tensor": [[14.4, 0, 0], [0, 14.4, 0], [0, 0, 13.3]], "electronic_permittivity_tensor": [[3.78, 0, 0], [0, 3.78, 0], [0, 0, 3.85]], "born_charges_e": [{"site": "Sr", "mean": 2.54, "tensor": [[2.48, -0.04, 0], [0.04, 2.48, 0], [0, 0, 2.66]]}, {"site": "Ni", "mean": 2.46, "tensor": [[2.45, 0.14, 0], [-0.14, 2.45, 0], [0, 0, 2.48]]}, {"site": "Te", "mean": 5.04, "tensor": [[5.04, -0.27, 0], [0.27, 5.04, 0], [0, 0, 5.05]]}, {"site": "O1", "mean": -2.11, "tensor": [[-1.67, 0.01, 0], [-0.01, -1.67, 0], [0, 0, -2.97]]}, {"site": "O2", "mean": -2.09, "tensor": [[-2.4, -0.56, 0], [-0.65, -2.16, 0], [0, 0, -1.73]]}], "infrared_active_frequencies_cm-1": [144, 168, 226, 230, 278, 366, 366, 652, 660], "permittivity_that_each_adds": [3.36, 0.83, 1.3, 1.84, 0.11, 0.72, 1.22, 0.28, 0.55], "other_optical_frequencies_cm-1": [33, 145, 152, 194, 295, 405, 424, 580, 588, 745], "highest_polar_longitudinal_frequency_cm-1": 754}, "measured": ["Measured on Sr2NiTeO6 (C2/m): highest zone-centre phonon 762 cm⁻¹ (powder, Raman)."], "structure": {"cell": {"a": 5.559, "c": 8.035}, "sites": [["Sr", "4d", 0, 0.5, 0.25], ["Ni", "2a", 0, 0, 0], ["Te", "2b", 0, 0, 0.5], ["O", "4e", 0, 0, 0.2603], ["O", "8h", 0.2179, 0.3005, 0]], "relaxed_in": "r²SCAN+U (U = 2.4 eV on Ni)", "starting_structure": "a calculated one from the Materials Project"}, "ground_state": {"method": "r²SCAN+U", "program": "dft", "energy_above_hull_meV_per_atom": 0, "magnetic_order": "antiferromagnetic"}, "notes_on_the_results": {"notes": ["Of the 10.2 that the ions add to the mean permittivity, 3.36 comes from the vibration at 144 cm⁻¹ (kinetic energy 61% Sr, 16% Te and 16% O), 1.84 from that at 230 cm⁻¹ (65% Ni and 31% O) and 1.30 from that at 226 cm⁻¹ (70% Ni and 21% O). The polar vibrations' mean frequency, weighted by what each adds and taken over inverse squares, is 195 cm⁻¹.", "The lowest optical vibration's kinetic energy is 94% O, and the highest one's 100% O.", "The structure's symmetry forbids piezoelectricity.", "For comparison, the crystal was relaxed again and calculated wholly in PBEsol, with a U of 6.2 eV on Ni. Its volume there is 0.6% smaller. Its gap on the k-mesh is then 2.25 eV. That gives a mean electronic permittivity of 4.39 and a static one of 15.5, with the lowest vibration at 22i cm⁻¹. That relaxation, and any run in PBEsol with phonons or Berry phases, count in this record's times, but not in its values."]}, "run_times": {"this_property": ["r²SCAN+U finite-difference Γ-point phonons with their ground state (20 atoms, 64 k-points, spin-polarised): 3.3 min on 16 vCPUs (AMD EPYC).", "r²SCAN+U single point with Berry-phase polarisation, 14 runs (20 atoms, 144 k-points, spin-polarised): 12 to 42 s each on 16 vCPUs (AMD EPYC), summing to 6.7 min.", "HSE06 single point (20 atoms, 36 k-points, spin-polarised): 28 s on 16 vCPUs (AMD EPYC).", "HSE06 DFPT permittivity and Born charges with their ground state (20 atoms, 36 k-points, further k-points of its own for the field's response, spin-polarised): 2.7 min on 32 vCPUs (AMD EPYC).", "PBEsol+U single point, 2 runs (20 atoms, spin-polarised): 12 s (36 k-points) and 36 s (150 k-points) on 4 vCPUs (AMD EPYC).", "PBEsol+U relaxation (20 atoms, 36 k-points, spin-polarised, 5 steps): 10 s on 16 vCPUs (AMD EPYC).", "PBEsol+U single point with band energies (20 atoms, 150 k-points, bands at 54 k-points, spin-polarised): 14 s on 16 vCPUs (AMD EPYC).", "PBEsol+U single point with band energies (20 atoms, 150 k-points, bands at 3 k-points, spin-polarised): 34 s on 4 vCPUs (AMD EPYC).", "PBEsol+U DFPT Γ-point phonons, permittivity and Born charges with their ground state (20 atoms, 64 k-points, further k-points of its own for the field's response, spin-polarised): 2.1 min on 16 vCPUs (AMD EPYC).", "Together these used 5.0 vCPU-hours."]}}